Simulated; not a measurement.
{"formula": "MgSnAs2", "space_group": "I-42d", "property": "point defect", "of": {"defect": "interstitial H"}, "method": {"name": "HSE06 supercell at one k-point, with the atoms held where r²SCAN+rVV10 left them after a search in PBEsol, and corrected for its size", "program": "VASP 6.6.1, with our DFT code for the band gap and the permittivities, and pydefect 0.10.1 for the correction", "known_error": "Hydrogen's levels were 0.09 eV from measured ones on average in eight semiconductors."}, "notes": ["Charges from +1 to −1 were calculated, in a supercell of 48 atoms whose images lie 11.3 Å apart. There, at one mean-value k-point, away from Γ, VASP relaxed ten defect structures with PBEsol, and then, with r²SCAN+rVV10, the best at each charge that the defect held. A relaxation stops, often at its first step in the second functional, once it is predicted to gain under 4 meV more in the first or 8 meV in the second, and that gain is counted. One that runs out of steps may have up to 50 meV left. The size correction (after Kumagai and Oba) uses a static permittivity of 11.7 to 12.5 by axis.", "Only its likeliest places were calculated, so a lower one may have been missed. Only the nearest neighbours are listed, so longer bonds may be left out."], "caution": "The crystal's structure or ground state is in some doubt; see the notes after the results.", "structure": {"cell": {"a": 6.072, "c": 11.871}, "sites": [["Mg", "4a", 0, 0, 0], ["Sn", "4b", 0, 0, 0.5], ["As", "8d", 0.2499, 0.25, 0.125]], "relaxed_in": "r²SCAN+rVV10", "starting_structure": "a calculated one from the Materials Project"}, "values": {"host_band_gap_eV": 1.3, "stable_charges": [1, -1], "transition_levels": [{"charges": "+1/-1", "above_valence_band_eV": 1.18, "below_conduction_band_eV": 0.12}]}, "ground_state": {"method": "r²SCAN+rVV10", "program": "our DFT code", "energy_above_hull_meV_per_atom": 0, "magnetic_order": "none"}, "notes_on_the_results": {"notes": ["VASP then ran HSE06 on three of the defect's structures and on the perfect cell, with the atoms held. Those are the states that were stable in r²SCAN or might become so, and the hybrid hasn't tested any other charge. The valence-band top is the perfect cell's highest level, moved by r²SCAN's step from its k-point to the true top, and the gap of 1.3 eV is HSE06's by our DFT code. These values leave out spin–orbit coupling, which narrows the ground state's gap by 0.07 eV.", "As the Fermi level rises through the gap, the defect's charge goes from +1 to −1. (+1/−1) lies 1.18 eV above the valence-band top and 0.12 eV below the conduction-band bottom. It takes more than one electron at once (negative U), and there the charge 0 lies 0.11 eV higher by a hydrogen-like estimate.", "Counting from the valence-band top, the study from r²SCAN+rVV10's energies, in the same gap, has (+1/−1) at 1.04 eV.", "At a charge of +1, it has 1 As at 1.55 Å. At a charge of −1, it has 2 Mg at 2.03 Å and 1 Sn at 2.35 Å.", "The remaining notes are on the crystal's structure and ground state.", "At its size, the gap in r²SCAN+rVV10 is typically 20 to 40% too narrow, by our tests, and can be under half the real one."]}, "run_times": {"this_property": ["Our DFT code, r²SCAN single point, 2 runs (8 atoms): 5 s (75 k-points) and 12 s (200 k-points) on 4 vCPUs.", "Our DFT code, r²SCAN single point with band energies, 3 runs (8 atoms): from 8 s (5×5×5 k-mesh, bands at 4 k-points) to 23 s (75 k-points, bands at 49 k-points) on 4 vCPUs, summing to 48 s.", "Our DFT code, HSE06 single point with band energies (8 atoms, 75 k-points, bands at 2 k-points): 52 s on 16 vCPUs (AMD EPYC).", "Our DFT code, r²SCAN DFPT Γ-point phonons, permittivity and Born charges with their ground state (8 atoms, 5×5×5 k-mesh, 9×9×9 k-mesh for the density and further k-points of its own for the field's response): 73 s on 16 vCPUs (AMD EPYC).", "pydefect, finite-size charge corrections, 19 runs: 2 to 3 s each on 4 vCPUs (AMD EPYC), summing to 46 s.", "Its runs, timed or not, include those on the perfect crystal, and the semilocal search for the defect's structures."]}}